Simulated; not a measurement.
{"formula": "Na2InGaO4", "space_group": "P2/m", "property": "orbital make-up of the electronic states", "method": {"name": "r²SCAN, with Löwdin's projections of the states", "program": "our DFT code", "known_error": "In our tests on 61 crystals, our DFT code and VASP agreed within 0.05 eV on a centre and 1 point on a share nine times in ten, but another choice of orbitals often changes a share by 10 to 60% of itself, and typically moves a centre by 0.1 eV, or by 0.3 for an early metal's d and 0.7 for a metal's p."}, "notes": ["Our DFT code projects the states on free atoms' orbitals, made orthogonal by Löwdin's method, and our own script averages over energy, so counts and shares are approximate.", "A shell's centre is the mean energy of the middle 80% of its filled states, over all its element's atoms, and its marks are the means around their 10% and 90% points. Its count includes its share of the bonds, so a formally empty shell has one too.", "What a shell has below the lowest energy that is counted, as in the 2s bands of N, O and F, is left out, so its count can be short.", "Energies are from the valence-band top, and states are counted down to −12 eV, or −17 for In 5s and Ga 4s. A shell may have gaps between its marks, so its centre is a mean and needn't be a level. Weight in a distant band can pull a mark far out, and the centre too.", "The shares of the highest filled and the lowest empty state are means over any states that are degenerate with them. Those within 0.3 eV can differ, since a flatter band nearby can outweigh that state.", "These states are calculated without spin–orbit coupling, which would split In 5p.", "The remaining notes are on the crystal's structure and ground state.", "The gap in r²SCAN is typically 20 to 30% too narrow, by our tests."], "caution": "Some of these results are doubtful; see the notes after them.", "values": {"filled_shells": {"In 5s": {"electrons_per_atom": 0.5, "centre_eV": -4.37, "lower_mark_eV": -5.0, "upper_mark_eV": -3.4}, "In 5p": {"electrons_per_atom": 0.7, "centre_eV": -2.69, "lower_mark_eV": -4.0, "upper_mark_eV": -1.2}, "Ga 4s": {"electrons_per_atom": 0.6, "centre_eV": -4.93, "lower_mark_eV": -5.3, "upper_mark_eV": -4.0}, "Ga 4p": {"electrons_per_atom": 0.8, "centre_eV": -2.89, "lower_mark_eV": -4.0, "upper_mark_eV": -1.5}, "O 2p": {"electrons_per_atom": 5.1, "centre_eV": -1.72, "lower_mark_eV": -4.3, "upper_mark_eV": -0.3}}, "shares_within_0.3_eV_of_the_valence_band_top_percent": {"O 2p": 95, "the rest": 4}, "shares_within_0.3_eV_of_the_conduction_band_bottom_percent": {"In 5s": 11, "O 2p": 11, "Ga 4s": 10, "the rest": 69}, "shares_of_the_highest_filled_state_percent": {"O 2p": 96, "the rest": 4}, "shares_of_the_lowest_empty_state_percent": {"In 5s": 11, "Ga 4s": 10, "O 2p": 7, "the rest": 73}}, "structure": {"cell": {"a": 5.4, "b": 3.116, "c": 5.669, "beta": 108.4}, "sites": [["Na", "1a", 0, 0, 0], ["Na", "1e", 0.5, 0.5, 0], ["In", "1f", 0, 0.5, 0.5], ["Ga", "1g", 0.5, 0, 0.5], ["O", "2m", 0.2563, 0, 0.708], ["O", "2n", 0.2805, 0.5, 0.2966]], "relaxed_in": "r²SCAN", "starting_structure": "a calculated one from the Alexandria database"}, "ground_state": {"method": "r²SCAN", "program": "our DFT code", "energy_above_hull_meV_per_atom": 42, "magnetic_order": "none"}, "notes_on_the_results": {"notes": ["The rest of the states lies in shells that aren't named, such as most elements' outer s, or in no orbital, as between the atoms. At the conduction-band bottom it is so large that the named shells are a poor description. Most metals' empty p shells aren't projected on, so their neighbours' counts and shares take in part of that weight."]}, "run_times": {"this_property": ["Our DFT code, r²SCAN single point with density of states (8 atoms, 200 k-points, 2,178-point k-mesh for the density of states): 15 s on 16 vCPUs (Intel Xeon)."]}}